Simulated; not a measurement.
{"formula": "PbBiO2Cl", "space_group": "Cmcm", "property": "relaxed structure and ground state", "method": {"name": "optB88-vdW", "program": "VASP 6.6.1", "in_general": "The crystal is relaxed with density functional theory in VASP, a plane-wave PAW code, using optB88-vdW, a nonlocal van der Waals functional, with spin. DFT starts from a learned potential's guess (PET-MAD or PET-OMat) where that lies near the starting structure, and from the starting structure too where the guess goes far. A few collinear magnetic orders are tried wherever a moment survives, and the relaxation keeps the starting symmetry unless such an order lowers it. All this is at 0 K, for perfectly ordered crystals, without zero-point energy, spin–orbit coupling or a Hubbard U. VASP gives the energies, forces and stresses, and our own optimiser moves the atoms and the cell, with the stress corrected for the finite cutoff.", "caveats": ["Spin–orbit coupling, which is left out, may narrow this gap. In our tests on 266 insulators with bismuth, pooled over methods from PBE and r²SCAN to hybrids and G₀W₀, it took 0.45 eV off the gap in the median, and up to 1.7."]}, "values": {"volume_Å3_per_atom": 19.96, "density_g_per_cm3": 8.05, "formation_energy_eV_per_atom": -1.477, "band_gap_eV": 2.1, "least_direct_gap_eV": 2.13, "magnetic_order": "none"}, "structure": {"cell": {"a": 5.682, "b": 12.474, "c": 5.633}, "sites": [["Pb", "4c", 0, 0.1077, 0.25], ["Bi", "4c", 0, 0.4104, 0.25], ["O", "8e", 0.2621, 0, 0], ["Cl", "4c", 0, 0.7546, 0.25]], "relaxed_in": "optB88-vdW", "starting_structure": "a measured one from the Crystallography Open Database", "before_relaxation": {"space_group": "Cmcm", "cell": {"a": 5.627, "b": 12.425, "c": 5.575}, "sites": [["Pb", "4c", 0, 0.115, 0.25], ["Bi", "4c", 0, 0.41, 0.25], ["O", "8e", 0.25, 0, 0], ["Cl", "4c", 0, 0.75, 0.25]]}}, "measured": ["Measured at an unlisted temperature: a = 5.627 Å, b = 12.425 Å and c = 5.575 Å (Arkiv for Mineralogi och Geologi 2, 565, 1960; COD 9012425). The relaxed volume is 2.4% larger. In the measured cell, the relaxed fractional coordinates put every atom within 0.10 Å of its measured place."], "notes_on_the_results": {"notes": ["Relaxed PbBiO₂Cl: space group Cmcm, 10 atoms in the primitive cell, 19.96 Å³ per atom, 8.05 g/cm³", "Neighbours: Pb has 4 O at 2.45 Å and 4 Cl (2 at 3.30 and 2 at 3.38 Å). Bi has 4 O at 2.25 Å [BiO₄, all to one side, with angles of 74, 78 and 120°]. O has 2 Bi at 2.25 Å and 2 Pb at 2.45 Å. Cl has 4 Pb (2 at 3.30 and 2 at 3.38 Å). The shortest Bi–Bi distance is 3.60 Å, Pb–Bi 3.76 Å and Pb–Pb 3.89 Å.", "Formation energy: −1.477 eV per atom, from fcc Pb (space group Fm-3m), rhombohedral Bi (space group R-3m), O₂ molecules and Cl₂ molecules.", "Magnetism: no moments survive from a start with parallel spins.", "Band gap (optB88-vdW): 2.10 eV, indirect, from a point near k = (0.58, 0, 0.42) to Γ. The least direct gap is 2.13 eV, at Γ. Spin–orbit coupling, which is left out, may narrow this gap. In our tests on 266 insulators with bismuth, pooled over methods from PBE and r²SCAN to hybrids and G₀W₀, it took 0.45 eV off the gap in the median, and up to 1.7. Here k is in the reciprocal axes of the conventional cell."]}, "run_times": {"this_calculation": ["VASP, optB88-vdW single point (10 atoms, 36 k-points, spin-polarised, light settings): 63 s on 16 vCPUs (Intel Xeon).", "The learned potential PET-OMat, finite-difference Hessian to precondition DFT's relaxation, 2 runs (10 atoms): 9 to 10 s each on 4 vCPUs (AMD EPYC).", "VASP, optB88-vdW relaxation, 2 runs (10 atoms, 3 steps): 2.6 min (36 k-points) and 4.3 min (120 k-points) on 16 vCPUs (Intel Xeon).", "VASP, optB88-vdW single point with band energies (10 atoms, 48 k-points, bands at 102 k-points): 2.0 min on 16 vCPUs (Intel Xeon).", "Together these used 2.7 vCPU-hours."]}}